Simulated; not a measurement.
{"formula": "Cu3MgCr4O12", "space_group": "Im-3", "property": "magnetic moments under pressure", "method": {"name": "r²SCAN+U (U = 1 eV on Cr), from cells of slightly less and more volume with the shape and atoms relaxed, at 0 K", "program": "dft", "known_error": "In our tests of r²SCAN on three strongly magnetic metals, the net moment's fall with pressure was within 12% of the measured one in two of them, but three times too small in YFe₂, and in 29 crystals whose d ln m/d ln V was 1 or more, another meta-GGA found no magnetic order in half, and typically differed by a factor of two in the rest."}, "notes": ["The remaining notes are on the crystal's structure and ground state.", "r²SCAN binds monovalent Cu in oxides too weakly against divalent Cu and the metal, by about 0.1 eV for each Cu atom in our test against measurement. So it makes Cu₂O unstable against CuO and Cu, though the real one is stable.", "r²SCAN+U can choose the wrong magnetic order, or give one to a crystal that really has none."], "caution": "The crystal's structure or ground state is in some doubt; see the notes after the results.", "structure": {"cell": {"a": 7.201}, "sites": [["Cu", "6b", 0, 0.5, 0.5], ["Mg", "2a", 0, 0, 0], ["Cr", "8c", 0.25, 0.25, 0.25], ["O", "24g", 0, 0.1719, 0.307]], "relaxed_in": "r²SCAN+U (U = 1 eV on Cr)", "starting_structure": "a calculated one from the Alexandria database"}, "values": {"log_moment_slope_with_log_volume": 0.57, "hydrostatic_bulk_modulus_GPa": 227}, "ground_state": {"method": "r²SCAN+U", "program": "dft", "energy_above_hull_meV_per_atom": 71, "magnetic_order": "antiferromagnetic"}, "notes_on_the_results": {"notes": ["With 2% less and more volume (steps of 0.02 in ln V), and the shape and atoms relaxed, in the same magnetic order, the pressure changes by +4.75 and −4.34 GPa, which is a bulk modulus of 227 GPa.", "The integral of the spin density's size, which is 0.53 μB per atom, changes by −1.13% when squeezed and by +1.13% when stretched, so d ln m/d ln V is 0.57.", "The remaining notes are on the crystal's structure and ground state.", "The ground state's Fermi level lies about 0.2 eV below a gap of about 0.5 eV, with 2 holes between them for every 40 atoms.", "The crystal comes out as a metal with its U, which suits insulators: a U favours moments, and an order of charges or orbitals that would open a gap can be missed."]}, "run_times": {"this_property": ["r²SCAN+U relaxation in a fixed cell, 3 runs (40 atoms, 250 k-points, spin-polarised): from 57 s (1 step) to 1.8 min (3 steps) on 16 vCPUs (Intel Xeon), summing to 4.4 min."]}}